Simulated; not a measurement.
{"material": "an amorphous solid of 24.7% Li₂O, 75.3% B₂O₃ by moles", "nominal_atomic_percent": {"B": 33.42, "Li": 10.96, "O": 55.61}, "how_its_cells_were_made": "The learned potential PET-MAD-S 1.6 cooled 6 melts of about 99 atoms (starting temperature 2300 to 3000 K) at 65 to 82 K/ps, with its pressure corrected to DFT's, to 45% of their starting temperature, and then to 300 K in a few ps. VASP, in r²SCAN+rVV10 without spin, then relaxed each glass's atoms and volume at 0 K. Springs kept the hot anions from pairing. So fast a quench leaves more disorder than a real glass has, and the composition may really crystallise or unmix.", "caution": "Some of these results are doubtful; see the notes after them.", "cell": "Number 5 of 6. One cell's values scatter about the glass's.", "atoms_in_the_cell": {"B": 34, "Li": 10, "O": 56}, "structure": {"method": "A learned potential's quench, last relaxed in r²SCAN+rVV10 by our DFT code.", "cubic_cell_side_angstrom": 10.059, "positions_angstrom": {"B": [[9.18, 3.88, 5.19], [0.93, 3.81, 3.42], [7.77, 5.61, 5.9], [6.95, 5.58, 0.08], [3.76, 5.38, 5.58], [1.49, 7.18, 1.39], [7.14, 6.49, 2.29], [7.27, 7.94, 5.34], [0.33, 0.28, 7.95], [9.83, 9.92, 0.43], [3.26, 7.79, 9.8], [6.24, 9.64, 8.56], [5.61, 7.77, 10.0], [2.94, 9.59, 8.12], [0.51, 9.93, 2.77], [3.16, 8.01, 2.89], [4.37, 3.78, 7.45], [6.65, 4.64, 7.88], [3.08, 4.17, 9.49], [1.83, 6.62, 6.43], [0.49, 8.29, 7.4], [9.26, 8.0, 1.91], [3.19, 2.84, 3.22], [2.72, 0.45, 3.25], [2.33, 4.34, 1.59], [8.12, 9.69, 6.9], [5.25, 6.88, 4.14], [4.7, 0.94, 7.09], [3.14, 1.91, 8.73], [0.58, 6.1, 8.29], [9.61, 4.2, 7.58], [9.16, 1.97, 6.81], [7.77, 2.17, 2.33], [4.4, 1.49, 4.74]], "Li": [[8.71, 2.26, 9.54], [4.27, 8.98, 5.35], [9.15, 4.43, 1.84], [1.02, 1.71, 5.22], [7.32, 1.17, 5.11], [2.19, 1.21, 0.8], [5.82, 3.82, 5.02], [4.26, 5.81, 1.95], [8.34, 7.92, 9.12], [9.71, 8.08, 4.79]], "O": [[6.84, 4.56, 9.26], [0.98, 7.68, 6.19], [2.83, 9.26, 2.47], [9.82, 8.82, 3.01], [4.04, 4.53, 8.65], [0.17, 6.94, 1.58], [1.27, 0.42, 3.75], [3.61, 0.43, 4.39], [9.22, 2.48, 5.44], [3.51, 8.37, 8.62], [3.64, 4.26, 6.33], [7.29, 9.03, 7.93], [1.79, 5.99, 7.65], [5.8, 3.83, 7.21], [4.89, 5.64, 4.85], [7.79, 4.47, 5.16], [7.4, 5.42, 1.37], [5.94, 6.4, 2.92], [5.27, 1.32, 5.8], [8.08, 1.03, 6.93], [9.98, 4.96, 8.68], [9.87, 4.62, 6.3], [1.98, 7.7, 0.22], [5.97, 7.79, 5.05], [3.43, 3.97, 2.3], [7.35, 5.63, 7.22], [7.8, 9.19, 5.55], [9.87, 0.56, 9.3], [2.58, 5.0, 0.4], [6.65, 6.89, 9.78], [1.07, 4.15, 2.04], [1.45, 9.35, 7.93], [7.15, 1.75, 3.33], [3.67, 10.01, 6.95], [8.92, 3.05, 7.82], [5.8, 9.08, 9.76], [2.73, 6.3, 5.48], [5.64, 0.69, 8.11], [1.94, 3.17, 4.05], [4.39, 7.28, 0.42], [4.32, 2.69, 4.12], [8.14, 6.86, 5.39], [2.94, 1.63, 2.45], [9.05, 8.83, 0.67], [4.16, 7.76, 3.75], [9.52, 9.31, 7.22], [0.45, 1.4, 7.13], [8.41, 2.63, 1.33], [0.53, 0.4, 1.47], [2.59, 2.87, 9.54], [2.43, 6.92, 2.4], [2.91, 0.64, 9.11], [10.04, 7.32, 8.34], [9.78, 4.18, 3.88], [8.01, 7.5, 2.43], [3.94, 2.28, 7.66]]}}, "density": {"method": "The volume that VASP's r²SCAN+rVV10 gave after the learned potential's quench.", "known_error": "It was 4% from the measured density (root mean square) in 45 oxide glasses and dense films.", "g_per_cm3": 2.17}, "thermal_conductivity": {"method": "Calculated by the harmonic theory of Allen and Feldman, in r²SCAN+rVV10 without spin, by our plane-wave PAW DFT code. That relaxed the cell's atoms again at its volume, to 0.003 eV/Å, and found its force constants by perturbation theory, at 500 eV and Γ. They were interpolated to 4×4×4 wavevectors, with the long-ranged forces of the Born charges. A mode's diffusivity sums its couplings to the others by the heat flux, and we gave that sum's delta function a Gaussian's standard deviation of 1.9 meV, which is four spacings of the lower half of the modes. The modes have Bose–Einstein statistics, and the structure is frozen at every temperature. Anharmonicity, the long free paths of sound waves, any electrons' heat and a film's interfaces are left out.", "known_error": "It usually reads low, and it failed its check on films. For about 55 bulk oxide glasses at room temperature, it gave a median 0.8 of the measured value, and 0.65 to 1.1 for eight in ten. About a quarter of those were measured as diffusivities, which we multiplied by our own heat capacities. For 19 oxide and nitride films the median was 0.8 too, but that range was 0.5 to 1.6, and it predicted the changes between one laboratory's films no better than assuming none. In–Zn and In–Ga–Zn oxides read 0.45 to 0.75, and no oxide of Hf or Zr could be checked. Other temperatures are nearly unchecked, and the cold values can be much lower still, as Si₃N₄'s was at 100 K.", "at_300_k_w_per_m_k": 0.849, "along_x_y_and_z_at_300_k_w_per_m_k": [0.839, 0.87, 0.838], "by_temperature_w_per_m_k": {"100 K": 0.364, "150 K": 0.52, "200 K": 0.65, "250 K": 0.758, "300 K": 0.849, "400 K": 0.988, "500 K": 1.09, "600 K": 1.15}}, "dielectric_response": {"method": "Perturbation theory in r²SCAN+rVV10 by our DFT code, on a shifted 2×2×2 mesh, with the ions' part from the harmonic modes at Γ. One soft mode can dominate that part in a cell.", "known_error": "These weren't themselves checked against measurements. In 356 oxide cells both constants were a median 2% above those of a method in VASP, whose static constant erred by about 25% against measured oxides. That one was 1.6 to 1.8 times too high for five of nine films with much La or Zr, and only 0.4 to 0.6 of the four highest measured constants, those of Nb₂O₅, SrTa₂O₆, LaLuO₃ and a bismuth borate.", "electronic_dielectric_constant": 2.37, "static_dielectric_constant": 5.62, "mean_born_charges_e": {"B": 2.24, "Li": 1.1, "O": -1.56}}, "notes_on_the_results": {"caution": ["In this cell, as last relaxed in r²SCAN+rVV10 by our DFT code, boron has only two neighbours within 2 Å at 1 of 34 sites. The learned potential's fast quench often leaves such atoms, which a real glass needn't have. In r²SCAN+rVV10, cells with them typically have a harmonic mode at 1,800 to 2,100 cm⁻¹, which cells without them lack."]}, "run_times": ["r²SCAN+rVV10 relaxation, perturbation theory with a field and Allen–Feldman sums in our DFT code (100 atoms): 308 s on 16 vCPUs (AMD EPYC)."]}